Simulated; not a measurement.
{"formula": "Ag2TeS3", "space_group": "Cc", "property": "second-order optical susceptibility", "method": {"name": "r²SCAN perturbation theory to third order, for the electrons at low frequency with the ions held", "program": "The DFT code, with our own scripts for the figures over directions", "known_error": "In our tests on 17 crystals with gaps over 1.5 eV in r²SCAN, a main entry was typically 15% from the one measured with infrared light and at worst 3 times it, in NaNO₂, and small entries were far rougher."}, "notes": ["The response has local fields but no excitons, and keeps r²SCAN's own gap, which is about 1.6 eV on its k-mesh, though a mesh can miss the band edges.", "d is half of χ⁽²⁾, in Voigt's notation with x along a, y along b and z normal to both. Symmetry, and Kleinman's at low frequency, gives the entries that aren't listed, and all change sign in the inverted crystal.", "A powder's d is Kurtz and Perry's root mean square over orientations, which ignores phase matching. The largest d is a size, without its sign.", "The values leave out spin–orbit coupling.", "The remaining notes are on the crystal's structure and ground state.", "r²SCAN puts Cu's and Ag's filled d levels too high, so such a compound's gap is typically 0.6 to 1.1 eV too narrow, and can close."], "values": {"powder_d_pm_per_V": 35.5, "largest_d_with_pump_and_harmonic_polarised_alike_pm_per_V": 56.5, "light_polarised_for_that_d": "at θ = 31° from z and φ = 180° from x", "d_pm_per_V": {"d12": 36.9, "d13": 33.8, "d11": -24.2, "d33": -21.0, "d31": -12.1, "d32": 5.02}, "refractive_indices_for_light_polarised": {"at θ = 9° from z and φ = 180° from x": 2.679, "at θ = 81° from z and φ = 0° from x": 2.852, "along b": 2.881}, "miller_ratio_pm_per_V": 0.109}, "structure": {"cell": {"a": 6.832, "b": 11.562, "c": 7.987, "beta": 115.79}, "sites": [["Ag", "4a", 0, 0.0499, 0], ["Ag", "4a", 0.004, 0.2808, 0.455], ["Te", "4a", 0.0149, 0.3954, 0.9857], ["S", "4a", 0.2308, 0.2287, 0.1007], ["S", "4a", 0.2598, 0.4601, 0.6801], ["S", "4a", 0.281, 0.128, 0.6375]], "relaxed_in": "r²SCAN", "starting_structure": "a measured one from the Crystallography Open Database"}, "ground_state": {"method": "r²SCAN", "program": "dft", "energy_above_hull_meV_per_atom": 0, "magnetic_order": "none"}, "notes_on_the_results": {"notes": ["Miller's ratio is the powder's d over the cube of the mean linear susceptibility. The run bounds its own numerical error at 0.43 pm/V in an entry of d."]}, "run_times": {"this_property": ["r²SCAN DFPT Raman tensors and χ⁽²⁾ with their ground state (12 atoms, 48 k-points, 180-point k-mesh for the density and further k-points of its own for the field's response): 4.9 min on 16 vCPUs (AMD EPYC)."]}}